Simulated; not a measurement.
{"subject": "A step of wet etching: the Si–O bond of SiF₃–OTi(OH)₃, attacked in water by HF with H₃O⁺, with 3 further water molecules", "context": "The cluster is a free molecule that stands for one site of a silicate of Ti, with no lattice to hold it. A metal starts with at most four neighbours here, fewer than it has in many solids, and so may react far more easily than its film. Its levels include its uptake of water, which is taken to be fast, so they aren't like for like with a nonmetal's. It can take up only the case's own few waters, which it shares with any second metal, so it may still have too few. The etchant is met in acidified HF. Clusters and etchants are crossed systematically, so this needn't be a workable etch, and one step's rate isn't a film's etch rate.", "cluster_smiles": "[OH][Ti]([OH])([OH])[O:2][Si:1](F)(F)F", "etchant_smiles": "[FH:3].[OH3+]", "numbered_atoms": "1 is the centre, 2 leaves it, and 3 or an atom like it attacks. Protons on N, O, S and halogens are free to move, so the names are of the starting forms.", "total_charge": 1, "method": {"search": "A learned potential (OrbMol-v2), with a correction for the solvent that we fitted to DFT, searched at random for the complexes, intermediates and saddles, with protons passing directly or by way of the other molecules. It kept only paths on which the named etchant breaks the named bond, though a water may bind the centre too, and which leave the cluster's other bonds whole. So an attack by another of the molecules, on another bond or on a capping group may be faster. It also left out structures with a further bridge to a metal, which can be much lower. Most of that search ran on a quicker network that we taught to copy the potential, which then refined the lowest. A second search tried more of the waters on each metal, and other ways of sharing them and their protons, at the minima and saddles of the likelier paths, and a third did so again at those that then seemed to decide the barrier. DFT converged those that seemed clearly lower, and ωB97M-V chose among them. B3LYP-D4 binds each of a metal's ligands about 10 kJ/mol more weakly than ωB97M-V. That, and its liking for H₃O⁺, were then allowed for in choosing those forms, the paths and the side wells. All structures are closed shells, so no path by way of radicals, or of the solid's own electrons and holes, was searched.", "structures_and_vibrations": "B3LYP-D4 in PySCF, in a C-PCM continuum of water with SMD's radii (but at least 2 Å for metals), then converged the lowest candidates, followed each saddle downhill to both its ends by relaxations in short steps, and gave the vibrations, by differences of its forces. Its basis is def2-SVP on H to F, and def2-TZVP on heavier atoms without the main groups' f functions, with diffuse functions on N, chalcogens and halogens. Every structure, vibration and energy here is from DFT or beyond. ", "energies": "Final energies are single points by PySCF, in the def2-TZVPD basis with density fitting, in SMD's continuum of water at 25 °C, with SMD18's radii for Br and I and at least 2 Å for each metal. Elements past Kr have def2's scalar-relativistic core potentials, and there is no other relativity, no spin–orbit coupling and no counterpoise correction. The second continuum is C-PCM, with 1.2 times the van der Waals radii (1.32 Å for H, and at least 2.4 Å for metals) and no surface tensions. The values in a vacuum are on the same structures. There most ions with two or more negative charges don't bind their last electrons, which only the basis holds in. CCSD(T) is a composite estimate of its basis limit in a vacuum, with ωB97M-V's solvation energy added: Hartree–Fock in quadruple zeta, MP2's correlation extrapolated from triple and quadruple zeta (both by PySCF), and Psi4's DLPNO-CCSD(T) less its local MP2 in triple zeta, with its normal cut-offs, but for a tight one on pairs and looser ones on triples. The bases are jun-cc-pV(n+d)Z for H, B to F and Al to Cl, cc-pwCVnZ for the d block, and aug-cc-pwCVnZ less its highest diffuse shell for the heavier p block, with core potentials from Cu on. The d block's outer cores and the heavier p block's d shells are correlated, and other cores are frozen. On 14 small reactions of ours, the local approximation was 0.014 eV (0.6% of their mean size) from canonical CCSD(T) on average, and at most 0.04 eV (3%), and bound every complex a little too weakly.", "charges_and_bond_orders": "Charges, Wiberg's bond orders (both in intrinsic atomic orbitals) and frontier levels are ωB97M-V's in SMD. Atoms are numbered by their lines in that point's own structure, and angles are in degrees.", "free_energies": "A free energy adds to each method's energy the zero-point and thermal terms of a rigid rotor and harmonic oscillator, with Grimme's free-rotor entropy for soft modes, at 1 mol/L. Each state is the lowest arrangement that was found for it, with no symmetry number or entropy of conformers, so values are for one bond. Changes of conformer and of hydrogen bonds, the moves of protons away from an intermediate's centre or within the reactants' and products' complexes, and a metal's uptake of water are all taken to be fast.", "barriers_and_rates": "The barrier is the largest rise in free energy along the path, from the separate reactants, their complex, or any intermediate that is reached before that rise's top. B3LYP-D4, with estimated thermal terms, judges which minima off the path are so reached. But where such a minimum seemed deep enough to raise the barrier, and its way in lay within about 30 kJ/mol of that top, ωB97M-V at 25 °C settles it for all methods. Every method's barrier is along the path that is lowest by ωB97M-V, which needn't be its own lowest. Rates are Eyring's, with no tunnelling or recrossing. The continuum is that of pure water at 25 °C at every temperature, which is a rough stand-in for a hot or concentrated bath, and its own entropy is counted in the energy. Bringing molecules together costs a gas's entropy here, so a barrier from the separate reactants probably grows too fast with temperature, by roughly 15 kJ/mol in 100 K, and these rates give no reliable activation energy."}, "known_errors": "These calculations missed their check against measurements, in every method. On 31 measured rates of molecules in water, ωB97M-V's barriers are 13 kJ/mol (17%) off on average, which is over a hundredfold in rate. It orders 49 of 53 clearly different pairs of molecules' rates rightly, but its differences are about as far off as the measured ones are large. Against 19 etch rates of Si, Ge and their compounds, each taken as one site's barrier, it's 27 kJ/mol (30%) off, and orders only 16 of 21 clear pairs rightly, so it doesn't predict selectivities. Its 22 activation energies are 30 kJ/mol (51%) too low on average. No molecule tested an oxidation, fluoride's attack on Si, or any bond of Si or Ge but Si–O, and nothing tested HfO₂, ZrO₂, a low-k film or any III–V compound but AlN. For Si–O bonds, ωB97M-V's barriers are 13 kJ/mol (19%) too high on average for four methylsiloxanes with H₃O⁺ and OH⁻, but 30 (30%) too low against six etch rates of silica. In our own tests, three new searches in place of the one, with an earlier and less thorough way of following them up, moved 102 barriers by 4 kJ/mol (6%) on average, 13 of them by over 10, and by at most 26. Converging and vibrating the structures again in a triple-zeta basis on every atom moved 21 smaller cases' barriers by 1.2 kJ/mol (1.4%) on average, and by at most 4. The forces leave out the grid's response. Adding it, on a finer grid, moved 34 structures' free energies by 0.3 kJ/mol on average (0.4% of a typical barrier), and by at most 3.", "separate_reactants": {"about": "The zero of every level is the cluster alone at 1 mol/L, and the etchant together with its waters at 1 mol/L, each in the continuum. That leaves out the coming together of HF and H₃O⁺ from a dilute bath, whose free energy is +21 kJ/mol by ωB97M-V at 1 mol/L, from three waters round each. Its metal has taken up no more water there, so the other levels include any that it then binds.", "cluster": {"centre": "Si6", "centre's_charge": 2.13, "centre's_neighbours": [{"atoms": "Si6–O5", "group": "O(Ti), which leaves", "length_ang": 1.567, "bond_order": 0.87, "charge": -0.95, "hydrogen_bonds_accepted": 0}, {"atoms": "Si6–F7", "group": "F", "length_ang": 1.591, "bond_order": 0.65, "charge": -0.57, "hydrogen_bonds_accepted": 0, "angle_from_the_leaving_atom": 113}, {"atoms": "Si6–F8", "group": "F", "length_ang": 1.591, "bond_order": 0.65, "charge": -0.57, "hydrogen_bonds_accepted": 0, "angle_from_the_leaving_atom": 113}, {"atoms": "Si6–F9", "group": "F", "length_ang": 1.591, "bond_order": 0.65, "charge": -0.57, "hydrogen_bonds_accepted": 0, "angle_from_the_leaving_atom": 113}], "highest_filled_eV": -11.841, "lowest_empty_eV": 0.513, "imaginary_modes_counted_as_real_per_cm": ["33i", "23i"]}, "etchant_with_its_waters": {"molecules": "HF + H₃O⁺ + 3 H₂O", "highest_filled_eV": -12.274, "imaginary_modes_counted_as_real_per_cm": ["30i"]}}, "mechanism": "associative: the centre takes a new group, and the bond breaks afterwards", "lowest_path_found": [{"point": "the reactants' complex", "molecules": "SiTiH₈O₆F₃⁺ + HF + 2 H₂O", "free_energy_at_25_C_kJ_per_mol": {"ωB97M-V": -10.0, "PBE0-D3(BJ)": 8.9, "r²SCAN-D4": 6.5, "LC-ωPBE-D3(BJ)": -4.4, "ωB97M-V in C-PCM": -2.1}, "energy_without_thermal_terms_by_ωB97M-V_kJ_per_mol": -101.9, "centre": "Si6", "centre's_charge": 2.1, "centre's_neighbours": [{"atoms": "Si6–O5", "group": "O(Ti), which leaves", "length_ang": 1.559, "bond_order": 0.92, "charge": -0.96, "hydrogen_bonds_accepted": 0}, {"atoms": "Si6–F7", "group": "F", "length_ang": 1.593, "bond_order": 0.65, "charge": -0.57, "hydrogen_bonds_accepted": 0, "angle_from_the_leaving_atom": 114}, {"atoms": "Si6–F8", "group": "F", "length_ang": 1.598, "bond_order": 0.63, "charge": -0.57, "hydrogen_bonds_accepted": 0, "angle_from_the_leaving_atom": 113}, {"atoms": "Si6–F9", "group": "F", "length_ang": 1.598, "bond_order": 0.63, "charge": -0.57, "hydrogen_bonds_accepted": 0, "angle_from_the_leaving_atom": 114}]}, {"point": "saddle 1", "what": "Between the two ends of its descents, Si6–F10 forms, H22 moves from O14 to O13 and H26 moves from F10 to O14.", "unstable_mode_per_cm": "279i", "that_mode_mostly_changes": ["O14–H26", "Si6–F10", "F10–H26"], "free_energy_at_25_C_kJ_per_mol": {"ωB97M-V": -3.1, "PBE0-D3(BJ)": 18.2, "r²SCAN-D4": 2.8, "LC-ωPBE-D3(BJ)": 9.1, "ωB97M-V in C-PCM": 3.3}, "energy_without_thermal_terms_by_ωB97M-V_kJ_per_mol": -80.0, "centre": "Si6", "centre's_charge": 2.07, "centre's_neighbours": [{"atoms": "Si6–O5", "group": "O(Ti), which leaves", "length_ang": 1.596, "bond_order": 0.79, "charge": -0.87, "hydrogen_bonds_accepted": 0}, {"atoms": "Si6–F7", "group": "F", "length_ang": 1.597, "bond_order": 0.64, "charge": -0.57, "hydrogen_bonds_accepted": 0, "angle_from_the_leaving_atom": 119}, {"atoms": "Si6–F8", "group": "F", "length_ang": 1.627, "bond_order": 0.6, "charge": -0.6, "hydrogen_bonds_accepted": 0, "angle_from_the_leaving_atom": 103}, {"atoms": "Si6–F9", "group": "F", "length_ang": 1.602, "bond_order": 0.63, "charge": -0.57, "hydrogen_bonds_accepted": 0, "angle_from_the_leaving_atom": 119}, {"atoms": "Si6–F10", "group": "F", "length_ang": 2.217, "bond_order": 0.2, "charge": -0.56, "hydrogen_bonds_accepted": 1, "angle_from_the_leaving_atom": 84}], "other_changing_bonds": [{"atoms": "F10–H26", "length_ang": 1.132, "bond_order": 0.41}, {"atoms": "O14–H26", "length_ang": 1.218, "bond_order": 0.41}], "other_imaginary_modes_counted_as_real_per_cm": ["4i"]}, {"point": "intermediate 1", "what": "an adduct", "molecules": "SiTiH₉O₆F₄⁺ + 2 H₂O", "free_energy_at_25_C_kJ_per_mol": {"ωB97M-V": -38.1, "PBE0-D3(BJ)": -15.0, "r²SCAN-D4": -29.6, "LC-ωPBE-D3(BJ)": -27.3, "ωB97M-V in C-PCM": -25.7}, "energy_without_thermal_terms_by_ωB97M-V_kJ_per_mol": -131.6, "centre": "Si6", "centre's_charge": 2.05, "centre's_neighbours": [{"atoms": "Si6–O5", "group": "O(Ti), which leaves", "length_ang": 1.661, "bond_order": 0.66, "charge": -0.78, "hydrogen_bonds_accepted": 0}, {"atoms": "Si6–F7", "group": "F", "length_ang": 1.626, "bond_order": 0.61, "charge": -0.6, "hydrogen_bonds_accepted": 0, "angle_from_the_leaving_atom": 121}, {"atoms": "Si6–F8", "group": "F", "length_ang": 1.701, "bond_order": 0.5, "charge": -0.61, "hydrogen_bonds_accepted": 1, "angle_from_the_leaving_atom": 91}, {"atoms": "Si6–F9", "group": "F", "length_ang": 1.711, "bond_order": 0.5, "charge": -0.61, "hydrogen_bonds_accepted": 1, "angle_from_the_leaving_atom": 90}, {"atoms": "Si6–F10", "group": "F", "length_ang": 1.624, "bond_order": 0.61, "charge": -0.59, "hydrogen_bonds_accepted": 0, "angle_from_the_leaving_atom": 121}]}, {"point": "saddle 2", "what": "Between the two ends of its descents, Si6–O14 forms.", "unstable_mode_per_cm": "80i", "that_mode_mostly_changes": ["Si6–O14"], "free_energy_at_25_C_kJ_per_mol": {"ωB97M-V": -18.2, "PBE0-D3(BJ)": 9.1, "r²SCAN-D4": -8.4, "LC-ωPBE-D3(BJ)": -5.2, "ωB97M-V in C-PCM": -12.3}, "energy_without_thermal_terms_by_ωB97M-V_kJ_per_mol": -117.1, "centre": "Si6", "centre's_charge": 2.03, "centre's_neighbours": [{"atoms": "Si6–O5", "group": "O(Ti), which leaves", "length_ang": 1.7, "bond_order": 0.61, "charge": -0.74, "hydrogen_bonds_accepted": 0}, {"atoms": "Si6–F7", "group": "F", "length_ang": 1.706, "bond_order": 0.5, "charge": -0.61, "hydrogen_bonds_accepted": 1, "angle_from_the_leaving_atom": 88}, {"atoms": "Si6–F8", "group": "F", "length_ang": 1.666, "bond_order": 0.55, "charge": -0.63, "hydrogen_bonds_accepted": 0, "angle_from_the_leaving_atom": 89}, {"atoms": "Si6–F9", "group": "F", "length_ang": 1.626, "bond_order": 0.59, "charge": -0.61, "hydrogen_bonds_accepted": 0, "angle_from_the_leaving_atom": 106}, {"atoms": "Si6–F10", "group": "F", "length_ang": 1.645, "bond_order": 0.59, "charge": -0.61, "hydrogen_bonds_accepted": 0, "angle_from_the_leaving_atom": 149}, {"atoms": "Si6–O14", "group": "OH₂", "length_ang": 2.841, "bond_order": 0.07, "charge": -0.72, "hydrogen_bonds_accepted": 1, "angle_from_the_leaving_atom": 74}]}, {"point": "intermediate 2", "what": "an adduct", "molecules": "SiTiH₁₁O₇F₄⁺ + H₂O", "free_energy_at_25_C_kJ_per_mol": {"ωB97M-V": -39.3, "PBE0-D3(BJ)": -8.7, "r²SCAN-D4": -26.7, "LC-ωPBE-D3(BJ)": -29.3, "ωB97M-V in C-PCM": -32.4}, "energy_without_thermal_terms_by_ωB97M-V_kJ_per_mol": -136.7, "centre": "Si6", "centre's_charge": 1.98, "centre's_neighbours": [{"atoms": "Si6–O5", "group": "O(Ti), which leaves", "length_ang": 1.766, "bond_order": 0.51, "charge": -0.68, "hydrogen_bonds_accepted": 0}, {"atoms": "Si6–F7", "group": "F", "length_ang": 1.712, "bond_order": 0.49, "charge": -0.61, "hydrogen_bonds_accepted": 1, "angle_from_the_leaving_atom": 88}, {"atoms": "Si6–F8", "group": "F", "length_ang": 1.664, "bond_order": 0.55, "charge": -0.63, "hydrogen_bonds_accepted": 0, "angle_from_the_leaving_atom": 93}, {"atoms": "Si6–F9", "group": "F", "length_ang": 1.697, "bond_order": 0.5, "charge": -0.61, "hydrogen_bonds_accepted": 1, "angle_from_the_leaving_atom": 89}, {"atoms": "Si6–F10", "group": "F", "length_ang": 1.667, "bond_order": 0.54, "charge": -0.63, "hydrogen_bonds_accepted": 0, "angle_from_the_leaving_atom": 172}, {"atoms": "Si6–O14", "group": "OH₂", "length_ang": 1.936, "bond_order": 0.37, "charge": -0.69, "hydrogen_bonds_accepted": 0, "angle_from_the_leaving_atom": 86}]}, {"point": "saddle 3", "what": "Between the two ends of its descents, Si6–O5 breaks and H15 moves from O14 to O1.", "unstable_mode_per_cm": "77i", "that_mode_mostly_changes": ["O5–Si6"], "free_energy_at_25_C_kJ_per_mol": {"ωB97M-V": -7.0, "PBE0-D3(BJ)": 26.7, "r²SCAN-D4": 13.6, "LC-ωPBE-D3(BJ)": 2.4, "ωB97M-V in C-PCM": 5.3}, "energy_without_thermal_terms_by_ωB97M-V_kJ_per_mol": -100.2, "centre": "Si6", "centre's_charge": 2.01, "centre's_neighbours": [{"atoms": "Si6–O5", "group": "O(Ti), which leaves", "length_ang": 2.389, "bond_order": 0.18, "charge": -0.54, "hydrogen_bonds_accepted": 0}, {"atoms": "Si6–F7", "group": "F", "length_ang": 1.672, "bond_order": 0.54, "charge": -0.63, "hydrogen_bonds_accepted": 0, "angle_from_the_leaving_atom": 84}, {"atoms": "Si6–F8", "group": "F", "length_ang": 1.697, "bond_order": 0.5, "charge": -0.6, "hydrogen_bonds_accepted": 1, "angle_from_the_leaving_atom": 83}, {"atoms": "Si6–F9", "group": "F", "length_ang": 1.662, "bond_order": 0.56, "charge": -0.62, "hydrogen_bonds_accepted": 0, "angle_from_the_leaving_atom": 80}, {"atoms": "Si6–F10", "group": "F", "length_ang": 1.642, "bond_order": 0.57, "charge": -0.62, "hydrogen_bonds_accepted": 0, "angle_from_the_leaving_atom": 177}, {"atoms": "Si6–O14", "group": "OH", "length_ang": 1.725, "bond_order": 0.6, "charge": -0.87, "hydrogen_bonds_accepted": 1, "angle_from_the_leaving_atom": 82}], "other_changing_bonds": [{"atoms": "O1–H15", "length_ang": 1.026, "bond_order": 0.65}, {"atoms": "O14–H15", "length_ang": 1.539, "bond_order": 0.18}]}, {"point": "the products' complex", "molecules": "TiH₁₀O₆²⁺ + SiHOF₄⁻ + H₂O", "free_energy_at_25_C_kJ_per_mol": {"ωB97M-V": -34.1, "PBE0-D3(BJ)": -4.3, "r²SCAN-D4": -10.0, "LC-ωPBE-D3(BJ)": -27.3, "ωB97M-V in C-PCM": -21.4}, "energy_without_thermal_terms_by_ωB97M-V_kJ_per_mol": -128.6, "centre": "Si6", "centre's_charge": 2.06, "centre's_neighbours": [{"atoms": "Si6–O5", "group": "O(Ti), which leaves", "length_ang": 6.192, "bond_order": 0, "charge": -0.56, "hydrogen_bonds_accepted": 0}, {"atoms": "Si6–F7", "group": "F", "length_ang": 1.628, "bond_order": 0.61, "charge": -0.6, "hydrogen_bonds_accepted": 0}, {"atoms": "Si6–F8", "group": "F", "length_ang": 1.628, "bond_order": 0.6, "charge": -0.6, "hydrogen_bonds_accepted": 0}, {"atoms": "Si6–F9", "group": "F", "length_ang": 1.711, "bond_order": 0.48, "charge": -0.6, "hydrogen_bonds_accepted": 1}, {"atoms": "Si6–F10", "group": "F", "length_ang": 1.68, "bond_order": 0.54, "charge": -0.64, "hydrogen_bonds_accepted": 0}, {"atoms": "Si6–O14", "group": "OH", "length_ang": 1.677, "bond_order": 0.66, "charge": -0.86, "hydrogen_bonds_accepted": 2}]}], "barrier": {"at_25_C_kJ_per_mol": {"ωB97M-V": 32.7, "PBE0-D3(BJ)": 41.7, "r²SCAN-D4": 43.2, "LC-ωPBE-D3(BJ)": 34.6, "ωB97M-V in C-PCM": 37.7}, "range_over_the_methods_kJ_per_mol": 10.5, "that_range_as_percent_of_ωB97M-V's_barrier": 32, "by_ωB97M-V_it_runs": "from intermediate 4, a side well that is reached more easily than that top, to saddle 3", "its_parts_by_ωB97M-V_kJ_per_mol": {"energy_in_a_vacuum": 160.5, "the_continuum": -121.3, "zero_point_energy": -6.3, "thermal_enthalpy": -0.3, "minus_T_times_entropy": 0.1}, "the_same_rise_by_the_structures'_B3LYP-D4_kJ_per_mol": 29.5}, "rates": [{"celsius": 25, "barrier_by_ωB97M-V_kJ_per_mol": 32.7, "log10_of_the_rate_per_second_with_1_mol_per_L_of_etchant_with_its_parts_together": {"ωB97M-V": 7.1, "PBE0-D3(BJ)": 5.5, "r²SCAN-D4": 5.2, "LC-ωPBE-D3(BJ)": 6.7, "ωB97M-V in C-PCM": 6.2}}, {"celsius": 80, "barrier_by_ωB97M-V_kJ_per_mol": 32.8, "log10_of_the_rate_per_second_with_1_mol_per_L_of_etchant_with_its_parts_together": {"ωB97M-V": 8.0, "PBE0-D3(BJ)": 6.7, "r²SCAN-D4": 6.4, "LC-ωPBE-D3(BJ)": 7.7, "ωB97M-V in C-PCM": 7.3}}], "another_path": {"mechanism": "associative: the centre takes a new group, and the bond breaks afterwards", "points": ["the reactants' complex", "saddle 1", "intermediate 1", "saddle 2", "intermediate 2", {"point": "saddle 4", "what": "Between the two ends of its descents, H16 moves from O14 to O3 and H22 moves from O1 to O12.", "unstable_mode_per_cm": "400i", "that_mode_mostly_changes": ["O14–H16", "O3–H16"], "free_energy_at_25_C_kJ_per_mol": {"ωB97M-V": -13.9, "PBE0-D3(BJ)": 9.9, "r²SCAN-D4": -12.1, "LC-ωPBE-D3(BJ)": -9.4, "ωB97M-V in C-PCM": -1.2}, "energy_without_thermal_terms_by_ωB97M-V_kJ_per_mol": -103.4, "note": "By ωB97M-V, with the thermal terms, it lies under a neighbouring minimum, and so is no barrier from that side.", "centre": "Si6", "centre's_charge": 1.97, "centre's_neighbours": [{"atoms": "Si6–O5", "group": "O(Ti), which leaves", "length_ang": 1.795, "bond_order": 0.48, "charge": -0.66, "hydrogen_bonds_accepted": 0}, {"atoms": "Si6–F7", "group": "F", "length_ang": 1.676, "bond_order": 0.53, "charge": -0.64, "hydrogen_bonds_accepted": 0, "angle_from_the_leaving_atom": 178}, {"atoms": "Si6–F8", "group": "F", "length_ang": 1.682, "bond_order": 0.53, "charge": -0.64, "hydrogen_bonds_accepted": 0, "angle_from_the_leaving_atom": 90}, {"atoms": "Si6–F9", "group": "F", "length_ang": 1.74, "bond_order": 0.45, "charge": -0.59, "hydrogen_bonds_accepted": 1, "angle_from_the_leaving_atom": 87}, {"atoms": "Si6–F10", "group": "F", "length_ang": 1.724, "bond_order": 0.48, "charge": -0.62, "hydrogen_bonds_accepted": 1, "angle_from_the_leaving_atom": 89}, {"atoms": "Si6–O14", "group": "OH", "length_ang": 1.798, "bond_order": 0.5, "charge": -0.81, "hydrogen_bonds_accepted": 1, "angle_from_the_leaving_atom": 88}], "other_changing_bonds": [{"atoms": "O1–H22", "length_ang": 1.406, "bond_order": 0.25}, {"atoms": "O3–H16", "length_ang": 1.136, "bond_order": 0.48}, {"atoms": "O12–H22", "length_ang": 1.074, "bond_order": 0.57}, {"atoms": "O14–H16", "length_ang": 1.29, "bond_order": 0.34}]}, {"point": "intermediate 3", "what": "an adduct", "molecules": "SiTiH₁₁O₇F₄⁺ + H₂O", "free_energy_at_25_C_kJ_per_mol": {"ωB97M-V": -8.3, "PBE0-D3(BJ)": 21.4, "r²SCAN-D4": 5.2, "LC-ωPBE-D3(BJ)": -1.4, "ωB97M-V in C-PCM": 10.6}, "energy_without_thermal_terms_by_ωB97M-V_kJ_per_mol": -106.4, "centre": "Si6", "centre's_charge": 1.97, "centre's_neighbours": [{"atoms": "Si6–O5", "group": "O(Ti), which leaves", "length_ang": 1.906, "bond_order": 0.4, "charge": -0.56, "hydrogen_bonds_accepted": 0}, {"atoms": "Si6–F7", "group": "F", "length_ang": 1.686, "bond_order": 0.52, "charge": -0.65, "hydrogen_bonds_accepted": 0, "angle_from_the_leaving_atom": 88}, {"atoms": "Si6–F8", "group": "F", "length_ang": 1.683, "bond_order": 0.53, "charge": -0.64, "hydrogen_bonds_accepted": 0, "angle_from_the_leaving_atom": 87}, {"atoms": "Si6–F9", "group": "F", "length_ang": 1.726, "bond_order": 0.47, "charge": -0.61, "hydrogen_bonds_accepted": 1, "angle_from_the_leaving_atom": 86}, {"atoms": "Si6–F10", "group": "F", "length_ang": 1.676, "bond_order": 0.53, "charge": -0.64, "hydrogen_bonds_accepted": 0, "angle_from_the_leaving_atom": 178}, {"atoms": "Si6–O14", "group": "OH", "length_ang": 1.774, "bond_order": 0.53, "charge": -0.86, "hydrogen_bonds_accepted": 1, "angle_from_the_leaving_atom": 87}]}, {"point": "saddle 5", "what": "Between the two ends of its descents, Si6–O5 breaks.", "unstable_mode_per_cm": "86i", "that_mode_mostly_changes": ["O5–Si6"], "free_energy_at_25_C_kJ_per_mol": {"ωB97M-V": -6.9, "PBE0-D3(BJ)": 26.7, "r²SCAN-D4": 13.8, "LC-ωPBE-D3(BJ)": 2.4, "ωB97M-V in C-PCM": 7.4}, "energy_without_thermal_terms_by_ωB97M-V_kJ_per_mol": -103.6, "centre": "Si6", "centre's_charge": 2.0, "centre's_neighbours": [{"atoms": "Si6–O5", "group": "O(Ti), which leaves", "length_ang": 2.352, "bond_order": 0.19, "charge": -0.53, "hydrogen_bonds_accepted": 0}, {"atoms": "Si6–F7", "group": "F", "length_ang": 1.673, "bond_order": 0.54, "charge": -0.63, "hydrogen_bonds_accepted": 0, "angle_from_the_leaving_atom": 84}, {"atoms": "Si6–F8", "group": "F", "length_ang": 1.663, "bond_order": 0.56, "charge": -0.62, "hydrogen_bonds_accepted": 0, "angle_from_the_leaving_atom": 80}, {"atoms": "Si6–F9", "group": "F", "length_ang": 1.7, "bond_order": 0.5, "charge": -0.6, "hydrogen_bonds_accepted": 1, "angle_from_the_leaving_atom": 83}, {"atoms": "Si6–F10", "group": "F", "length_ang": 1.645, "bond_order": 0.57, "charge": -0.62, "hydrogen_bonds_accepted": 0, "angle_from_the_leaving_atom": 177}, {"atoms": "Si6–O14", "group": "OH", "length_ang": 1.725, "bond_order": 0.6, "charge": -0.87, "hydrogen_bonds_accepted": 1, "angle_from_the_leaving_atom": 83}]}, "the products' complex"], "barrier_at_25_C_kJ_per_mol": {"ωB97M-V": 32.7, "PBE0-D3(BJ)": 41.7, "r²SCAN-D4": 43.4, "LC-ωPBE-D3(BJ)": 34.6, "ωB97M-V in C-PCM": 43.0}}, "other_minima": [{"point": "intermediate 4", "what": "an adduct", "molecules": "SiTiH₁₁O₇F₄⁺ + H₂O", "free_energy_at_25_C_kJ_per_mol": {"ωB97M-V": -39.6, "PBE0-D3(BJ)": -4.4, "r²SCAN-D4": -16.8, "LC-ωPBE-D3(BJ)": -32.2, "ωB97M-V in C-PCM": -28.3}, "energy_without_thermal_terms_by_ωB97M-V_kJ_per_mol": -139.4, "centre": "Si6", "centre's_charge": 1.99, "centre's_neighbours": [{"atoms": "Si6–O5", "group": "OH(Ti), which leaves", "length_ang": 1.813, "bond_order": 0.48, "charge": -0.8, "hydrogen_bonds_accepted": 0}, {"atoms": "Si6–F7", "group": "F", "length_ang": 1.666, "bond_order": 0.55, "charge": -0.63, "hydrogen_bonds_accepted": 0, "angle_from_the_leaving_atom": 174}, {"atoms": "Si6–F8", "group": "F", "length_ang": 1.694, "bond_order": 0.49, "charge": -0.6, "hydrogen_bonds_accepted": 1, "angle_from_the_leaving_atom": 89}, {"atoms": "Si6–F9", "group": "F", "length_ang": 1.694, "bond_order": 0.51, "charge": -0.6, "hydrogen_bonds_accepted": 1, "angle_from_the_leaving_atom": 91}, {"atoms": "Si6–F10", "group": "F", "length_ang": 1.674, "bond_order": 0.53, "charge": -0.64, "hydrogen_bonds_accepted": 0, "angle_from_the_leaving_atom": 88}, {"atoms": "Si6–O14", "group": "OH₂", "length_ang": 1.896, "bond_order": 0.4, "charge": -0.69, "hydrogen_bonds_accepted": 0, "angle_from_the_leaving_atom": 85}], "imaginary_modes_counted_as_real_per_cm": ["14i"]}, {"point": "intermediate 5", "what": "an adduct", "molecules": "SiTiH₉O₆F₄⁺ + 2 H₂O", "free_energy_at_25_C_kJ_per_mol": {"ωB97M-V": -29.4, "PBE0-D3(BJ)": -1.8, "r²SCAN-D4": -7.8, "LC-ωPBE-D3(BJ)": -24.6, "ωB97M-V in C-PCM": -17.1}, "energy_without_thermal_terms_by_ωB97M-V_kJ_per_mol": -125.5, "centre": "Si6", "centre's_charge": 2.06, "centre's_neighbours": [{"atoms": "Si6–O5", "group": "OH(Ti), which leaves", "length_ang": 1.668, "bond_order": 0.68, "charge": -0.9, "hydrogen_bonds_accepted": 0}, {"atoms": "Si6–F7", "group": "F", "length_ang": 1.63, "bond_order": 0.6, "charge": -0.6, "hydrogen_bonds_accepted": 0, "angle_from_the_leaving_atom": 121}, {"atoms": "Si6–F8", "group": "F", "length_ang": 1.682, "bond_order": 0.53, "charge": -0.64, "hydrogen_bonds_accepted": 0, "angle_from_the_leaving_atom": 92}, {"atoms": "Si6–F9", "group": "F", "length_ang": 1.63, "bond_order": 0.6, "charge": -0.6, "hydrogen_bonds_accepted": 0, "angle_from_the_leaving_atom": 122}, {"atoms": "Si6–F10", "group": "F", "length_ang": 1.718, "bond_order": 0.48, "charge": -0.6, "hydrogen_bonds_accepted": 1, "angle_from_the_leaving_atom": 90}]}], "ways_into_side_wells": [{"from": "intermediate 1", "to": "intermediate 5", "point": "saddle 6", "what": "Between the two ends of its descents, H18 moves from O12 to O5.", "unstable_mode_per_cm": "655i", "that_mode_mostly_changes": ["O5–H18", "O12–H18"], "free_energy_at_25_C_kJ_per_mol": {"ωB97M-V": -17.2, "PBE0-D3(BJ)": 5.3, "r²SCAN-D4": -12.6, "LC-ωPBE-D3(BJ)": -8.5, "ωB97M-V in C-PCM": -8.6}, "energy_without_thermal_terms_by_ωB97M-V_kJ_per_mol": -97.8, "centre": "Si6", "centre's_charge": 2.05, "centre's_neighbours": [{"atoms": "Si6–O5", "group": "O(Ti), which leaves", "length_ang": 1.679, "bond_order": 0.66, "charge": -0.87, "hydrogen_bonds_accepted": 1}, {"atoms": "Si6–F7", "group": "F", "length_ang": 1.631, "bond_order": 0.6, "charge": -0.6, "hydrogen_bonds_accepted": 0, "angle_from_the_leaving_atom": 120}, {"atoms": "Si6–F8", "group": "F", "length_ang": 1.683, "bond_order": 0.53, "charge": -0.64, "hydrogen_bonds_accepted": 0, "angle_from_the_leaving_atom": 91}, {"atoms": "Si6–F9", "group": "F", "length_ang": 1.707, "bond_order": 0.5, "charge": -0.61, "hydrogen_bonds_accepted": 1, "angle_from_the_leaving_atom": 92}, {"atoms": "Si6–F10", "group": "F", "length_ang": 1.633, "bond_order": 0.6, "charge": -0.6, "hydrogen_bonds_accepted": 0, "angle_from_the_leaving_atom": 120}], "other_changing_bonds": [{"atoms": "O5–H18", "length_ang": 1.214, "bond_order": 0.4}, {"atoms": "O12–H18", "length_ang": 1.209, "bond_order": 0.41}]}, {"from": "intermediate 5", "to": "intermediate 4", "point": "saddle 7", "what": "Between the two ends of its descents, Si6–O14 forms.", "unstable_mode_per_cm": "80i", "that_mode_mostly_changes": ["Si6–O14"], "free_energy_at_25_C_kJ_per_mol": {"ωB97M-V": -18.8, "PBE0-D3(BJ)": 13.9, "r²SCAN-D4": 3.5, "LC-ωPBE-D3(BJ)": -11.1, "ωB97M-V in C-PCM": -8.0}, "energy_without_thermal_terms_by_ωB97M-V_kJ_per_mol": -115.7, "centre": "Si6", "centre's_charge": 2.03, "centre's_neighbours": [{"atoms": "Si6–O5", "group": "OH(Ti), which leaves", "length_ang": 1.705, "bond_order": 0.62, "charge": -0.88, "hydrogen_bonds_accepted": 0}, {"atoms": "Si6–F7", "group": "F", "length_ang": 1.647, "bond_order": 0.58, "charge": -0.61, "hydrogen_bonds_accepted": 0, "angle_from_the_leaving_atom": 151}, {"atoms": "Si6–F8", "group": "F", "length_ang": 1.631, "bond_order": 0.59, "charge": -0.61, "hydrogen_bonds_accepted": 0, "angle_from_the_leaving_atom": 106}, {"atoms": "Si6–F9", "group": "F", "length_ang": 1.676, "bond_order": 0.54, "charge": -0.63, "hydrogen_bonds_accepted": 0, "angle_from_the_leaving_atom": 90}, {"atoms": "Si6–F10", "group": "F", "length_ang": 1.699, "bond_order": 0.5, "charge": -0.6, "hydrogen_bonds_accepted": 1, "angle_from_the_leaving_atom": 87}, {"atoms": "Si6–O14", "group": "OH₂", "length_ang": 2.699, "bond_order": 0.09, "charge": -0.71, "hydrogen_bonds_accepted": 1, "angle_from_the_leaving_atom": 75}]}, {"from": "intermediate 2", "to": "an adduct", "point": "saddle 8", "what": "Between the two ends of its descents, Si6–F10 breaks, H16 moves from O14 to O3 and H17 moves from O4 to F10.", "unstable_mode_per_cm": "273i", "that_mode_mostly_changes": ["O4–H17", "F10–H17", "Si6–F10"], "free_energy_at_25_C_kJ_per_mol": {"ωB97M-V": 18.2, "PBE0-D3(BJ)": 44.5, "r²SCAN-D4": 27.1, "LC-ωPBE-D3(BJ)": 25.8, "ωB97M-V in C-PCM": 27.1}, "energy_without_thermal_terms_by_ωB97M-V_kJ_per_mol": -67.9, "centre": "Si6", "centre's_charge": 1.98, "centre's_neighbours": [{"atoms": "Si6–O5", "group": "O(Ti), which leaves", "length_ang": 1.787, "bond_order": 0.5, "charge": -0.65, "hydrogen_bonds_accepted": 0}, {"atoms": "Si6–F7", "group": "F", "length_ang": 1.666, "bond_order": 0.55, "charge": -0.63, "hydrogen_bonds_accepted": 0, "angle_from_the_leaving_atom": 167}, {"atoms": "Si6–F8", "group": "F", "length_ang": 1.665, "bond_order": 0.55, "charge": -0.62, "hydrogen_bonds_accepted": 0, "angle_from_the_leaving_atom": 88}, {"atoms": "Si6–F9", "group": "F", "length_ang": 1.65, "bond_order": 0.56, "charge": -0.62, "hydrogen_bonds_accepted": 0, "angle_from_the_leaving_atom": 96}, {"atoms": "Si6–F10", "group": "FH", "length_ang": 2.187, "bond_order": 0.21, "charge": -0.54, "hydrogen_bonds_accepted": 0, "angle_from_the_leaving_atom": 83}, {"atoms": "Si6–O14", "group": "OH", "length_ang": 1.721, "bond_order": 0.6, "charge": -0.87, "hydrogen_bonds_accepted": 1, "angle_from_the_leaving_atom": 86}], "other_changing_bonds": [{"atoms": "O3–H16", "length_ang": 1.024, "bond_order": 0.65}, {"atoms": "O4–H17", "length_ang": 1.26, "bond_order": 0.36}, {"atoms": "F10–H17", "length_ang": 1.096, "bond_order": 0.45}, {"atoms": "O14–H16", "length_ang": 1.542, "bond_order": 0.17}]}, {"from": "intermediate 3", "to": "an adduct", "point": "saddle 9", "what": "Between the two ends of its descents, Si6–F10 breaks and H17 moves from O4 to F10.", "unstable_mode_per_cm": "260i", "that_mode_mostly_changes": ["O4–H17", "F10–H17", "Si6–F10"], "free_energy_at_25_C_kJ_per_mol": {"ωB97M-V": 20.8, "PBE0-D3(BJ)": 48.1, "r²SCAN-D4": 30.6, "LC-ωPBE-D3(BJ)": 28.9, "ωB97M-V in C-PCM": 27.8}, "energy_without_thermal_terms_by_ωB97M-V_kJ_per_mol": -66.1, "centre": "Si6", "centre's_charge": 1.98, "centre's_neighbours": [{"atoms": "Si6–O5", "group": "O(Ti), which leaves", "length_ang": 1.788, "bond_order": 0.5, "charge": -0.65, "hydrogen_bonds_accepted": 0}, {"atoms": "Si6–F7", "group": "F", "length_ang": 1.667, "bond_order": 0.55, "charge": -0.63, "hydrogen_bonds_accepted": 0, "angle_from_the_leaving_atom": 167}, {"atoms": "Si6–F8", "group": "F", "length_ang": 1.665, "bond_order": 0.55, "charge": -0.62, "hydrogen_bonds_accepted": 0, "angle_from_the_leaving_atom": 88}, {"atoms": "Si6–F9", "group": "F", "length_ang": 1.649, "bond_order": 0.56, "charge": -0.62, "hydrogen_bonds_accepted": 0, "angle_from_the_leaving_atom": 95}, {"atoms": "Si6–F10", "group": "FH", "length_ang": 2.203, "bond_order": 0.2, "charge": -0.54, "hydrogen_bonds_accepted": 0, "angle_from_the_leaving_atom": 83}, {"atoms": "Si6–O14", "group": "OH", "length_ang": 1.718, "bond_order": 0.61, "charge": -0.88, "hydrogen_bonds_accepted": 1, "angle_from_the_leaving_atom": 87}], "other_changing_bonds": [{"atoms": "O4–H17", "length_ang": 1.263, "bond_order": 0.36}, {"atoms": "F10–H17", "length_ang": 1.092, "bond_order": 0.45}]}, {"from": "the reactants' complex", "to": "an adduct", "point": "saddle 10", "what": "Between the two ends of its descents, Si6–O12 forms and H20 moves from O12 to O14.", "unstable_mode_per_cm": "613i", "that_mode_mostly_changes": ["O12–H20", "O14–H20"], "free_energy_at_25_C_kJ_per_mol": {"ωB97M-V": 30.2, "PBE0-D3(BJ)": 40.2, "r²SCAN-D4": 33.4, "LC-ωPBE-D3(BJ)": 30.6, "ωB97M-V in C-PCM": 45.7}, "energy_without_thermal_terms_by_ωB97M-V_kJ_per_mol": -55.8, "centre": "Si6", "centre's_charge": 2.03, "centre's_neighbours": [{"atoms": "Si6–O5", "group": "O(Ti), which leaves", "length_ang": 1.619, "bond_order": 0.75, "charge": -0.9, "hydrogen_bonds_accepted": 0}, {"atoms": "Si6–F7", "group": "F", "length_ang": 1.663, "bond_order": 0.56, "charge": -0.62, "hydrogen_bonds_accepted": 0, "angle_from_the_leaving_atom": 96}, {"atoms": "Si6–F8", "group": "F", "length_ang": 1.624, "bond_order": 0.61, "charge": -0.59, "hydrogen_bonds_accepted": 0, "angle_from_the_leaving_atom": 122}, {"atoms": "Si6–F9", "group": "F", "length_ang": 1.622, "bond_order": 0.61, "charge": -0.59, "hydrogen_bonds_accepted": 0, "angle_from_the_leaving_atom": 121}, {"atoms": "Si6–O12", "group": "OH", "length_ang": 1.937, "bond_order": 0.38, "charge": -0.71, "hydrogen_bonds_accepted": 2, "angle_from_the_leaving_atom": 87}], "other_changing_bonds": [{"atoms": "O12–H20", "length_ang": 1.22, "bond_order": 0.41}, {"atoms": "O14–H20", "length_ang": 1.204, "bond_order": 0.42}]}], "net_reaction": {"about": "That bond's reaction with the neutral reagent, between separate molecules in the continuum with no explicit water, each at 1 mol/L but for water, which is pure. Against eight measured equilibria, ωB97M-V's net reactions are 28 kJ/mol (109%) too favourable for the four in which HF replaces a borate's OH, and 6 (47%) off on average for the rest. Against the NBS tables (Wagman et al., J. Phys. Chem. Ref. Data 11, Suppl. 2, 1982), ωB97M-V in SMD hydrates a lone HF 14 kJ/mol (43%) too weakly, and a water 4 kJ/mol (16%) too strongly, which by itself makes the side with HF too high.", "smiles": "F + [OH][Ti]([OH])([OH])[O][Si](F)(F)F >> F[Si](F)(F)F + [OH][Ti]([OH])([OH])[OH]", "free_energy_at_25_C_kJ_per_mol": {"ωB97M-V": 5.2, "PBE0-D3(BJ)": 6.8, "r²SCAN-D4": 0.1, "LC-ωPBE-D3(BJ)": 9.8, "CCSD(T)": 4.2, "ωB97M-V in C-PCM": 6.6}, "energy_without_thermal_terms_by_ωB97M-V_kJ_per_mol": 15.6}, "other_saddles_or_held_points": {"about": "These are the structures' own B3LYP-D4 energies, with no thermal terms, above the reactants' complex. None is on the paths above.", "list": [{"between": ["intermediate 4", "an adduct"], "is_a_saddle": true, "energy_kJ_per_mol": 37.6, "changing_bonds_ang": ["O–H 1.15", "O–H 1.26"]}, {"between": ["the products' complex", "an adduct"], "is_a_saddle": true, "energy_kJ_per_mol": 38.4, "changing_bonds_ang": ["O–Si 2.32"]}, {"between": ["the products' complex", "intermediate 4"], "is_a_saddle": true, "energy_kJ_per_mol": 40.3, "changing_bonds_ang": ["O–Si 2.35", "O–H 1.04", "O–H 1.50"]}]}, "starts_in_the_search": 9837, "series": ["SiF₃ bound to a metal through O, in which what changes is the group that leaves", "SiF₃–OTi(OH)₃ with each etchant"], "structures_ang": {"the separate cluster": ["O 0.772 2.163 -0.093", "Ti 0.915 0.381 -0.289", "O 1.230 -0.033 -2.012", "O 2.234 -0.257 0.756", "O -0.693 -0.412 0.230", "Si -2.102 -0.940 0.669", "F -2.345 -2.458 0.258", "F -3.302 -0.117 0.026", "F -2.325 -0.876 2.243", "H 1.298 2.731 0.494", "H 1.310 0.589 -2.754", "H 3.007 -0.771 0.471"], "the reactants' complex": ["O 1.877 -0.929 -1.916", "Ti 0.833 -1.328 -0.119", "O 2.191 -0.114 0.876", "O 1.540 -2.774 0.122", "O -0.443 -1.174 1.303", "Si -1.552 -0.701 2.290", "F -1.912 -1.774 3.410", "F -1.166 0.626 3.093", "F -2.943 -0.361 1.581", "F 1.302 1.621 -2.642", "O -2.520 0.214 -1.285", "O 0.939 2.110 1.633", "O -0.770 -1.810 -1.371", "O -0.010 1.060 -0.695", "H 2.787 -1.257 -1.996", "H 2.786 -0.524 1.525", "H 0.712 1.477 -1.830", "H -3.154 0.128 -0.554", "H -3.035 0.500 -2.056", "H 0.374 2.018 2.418", "H 1.838 0.733 1.269", "H 1.845 -0.036 -2.328", "H 1.400 2.959 1.731", "H -0.590 -2.136 -2.267", "H -1.495 -1.129 -1.435", "H -0.980 0.979 -0.854", "H 0.145 1.621 0.101"], "saddle 1": ["O 0.256 -1.645 2.403", "Ti 0.185 -1.008 0.713", "O 1.776 -2.379 0.222", "O 1.823 0.297 1.230", "O -0.936 0.434 0.840", "Si -1.535 1.912 0.769", "F -3.120 2.097 0.833", "F -1.183 2.507 2.242", "F -0.773 3.028 -0.091", "F -2.093 1.335 -1.298", "O 0.771 -0.356 -1.280", "O 1.940 2.033 -0.834", "O -1.001 -2.177 -0.076", "O -2.677 -0.910 -1.666", "H 1.315 2.776 -0.778", "H 2.408 -2.610 0.923", "H 0.748 -1.248 3.140", "H 2.020 1.022 0.584", "H 0.032 -0.347 -1.909", "H 2.297 -2.181 -0.574", "H 1.190 0.540 -1.323", "H -2.097 -1.472 -1.068", "H 2.738 2.381 -1.261", "H -0.764 -3.087 -0.320", "H 2.671 -0.122 1.451", "H -2.393 0.257 -1.464", "H -3.598 -1.077 -1.407"], "intermediate 1": ["O 2.015 -0.275 0.322", "Ti 0.018 -0.831 0.454", "O -0.055 0.166 -1.447", "O 0.200 -2.033 1.768", "O -0.290 0.650 1.373", "Si -0.091 2.265 1.701", "F -0.084 3.373 0.511", "F -1.773 2.460 1.865", "F 1.604 2.100 1.536", "F 0.115 2.785 3.226", "O 0.563 -2.420 -0.879", "O -3.461 0.835 0.427", "O -1.933 -1.179 0.037", "O 2.500 0.006 -2.305", "H 2.395 -0.211 -0.595", "H 0.788 0.179 -1.966", "H 0.346 -2.993 1.736", "H -2.928 1.449 0.976", "H 1.032 -3.204 -0.548", "H -0.771 -0.063 -2.062", "H 0.908 -2.238 -1.769", "H 2.137 0.604 0.747", "H -2.588 -0.398 0.169", "H -2.189 -1.679 -0.755", "H 2.999 0.773 -2.629", "H 2.787 -0.744 -2.851", "H -4.243 0.622 0.960"], "saddle 2": ["O 1.337 -0.423 -2.252", "Ti -0.150 0.544 -1.132", "O 1.341 0.882 0.297", "O 0.802 2.328 -1.878", "O -0.514 -1.038 -0.478", "Si -0.252 -2.622 0.079", "F 1.285 -2.556 -0.659", "F -1.603 -2.484 1.044", "F -0.908 -3.605 -1.039", "F 0.413 -3.636 1.190", "O -1.272 1.669 0.188", "O -1.424 0.629 2.621", "O -1.365 0.769 -2.440", "O 0.810 -0.899 2.072", "H 1.580 -1.272 -1.815", "H 1.271 0.225 1.065", "H 1.744 2.505 -1.720", "H -2.167 1.908 -0.105", "H -2.253 0.139 2.749", "H 0.024 -0.462 2.472", "H -1.350 1.319 1.128", "H 2.156 0.050 -2.473", "H -1.392 1.270 3.350", "H 1.465 1.768 0.674", "H -1.569 1.567 -2.955", "H 1.376 -1.182 2.805", "H 0.614 2.607 -2.789"], "intermediate 2": ["O 0.228 -1.902 -1.232", "Ti -0.514 -0.749 0.254", "O -1.660 0.300 -0.730", "O -1.060 0.048 2.119", "O 0.771 0.384 0.235", "Si 1.361 2.047 0.301", "F 0.387 2.281 1.690", "F 2.697 1.644 1.209", "F 2.164 1.777 -1.169", "F 1.717 3.675 0.250", "O 0.356 -2.261 1.504", "O 1.984 -0.592 -2.557", "O -2.190 -2.092 0.516", "O -0.192 2.501 -0.762", "H -0.345 -2.474 -1.768", "H -0.886 1.783 -0.835", "H -0.675 0.951 2.205", "H 1.140 -2.724 1.163", "H 2.049 0.270 -2.090", "H -3.110 -1.792 0.434", "H 0.550 -2.026 2.428", "H 0.910 -1.428 -1.836", "H 1.731 -0.374 -3.468", "H -2.591 0.125 -0.938", "H -2.174 -2.780 1.202", "H -0.647 3.317 -0.492", "H -1.999 0.093 2.365"], "saddle 3": ["O -1.238 0.792 -1.004", "Ti 0.260 0.115 0.176", "O 0.485 2.275 0.846", "O 1.749 0.608 -1.109", "O -0.012 -1.429 -0.299", "Si -1.962 -2.748 -0.709", "F -1.066 -3.349 -1.986", "F -2.545 -1.905 0.645", "F -1.138 -3.751 0.330", "F -3.291 -3.689 -0.918", "O 1.639 -0.268 1.690", "O 2.885 2.861 -0.415", "O -1.199 0.114 1.699", "O -2.409 -1.373 -1.649", "H -1.831 0.011 -1.302", "H 1.325 2.712 0.582", "H 2.234 -0.046 -1.639", "H 1.659 -1.139 2.123", "H 2.965 3.570 -1.074", "H -0.901 0.040 2.620", "H 1.816 0.401 2.373", "H -1.778 1.565 -0.773", "H 3.741 2.832 0.043", "H 0.324 2.506 1.774", "H -1.819 -0.635 1.528", "H -2.209 -1.494 -2.590", "H 2.315 1.424 -0.963"], "the products' complex": ["O -1.811 -0.618 2.122", "Ti -1.779 0.048 0.170", "O 0.342 0.905 0.880", "O -0.682 -1.655 -0.301", "O -3.268 -0.421 -0.258", "Si 2.593 -0.196 -2.240", "F 2.616 -0.749 -3.771", "F 3.603 -0.902 -1.176", "F 1.410 -1.372 -1.863", "F 3.753 0.961 -2.615", "O -2.285 1.971 0.810", "O 0.649 -0.827 3.051", "O -1.132 0.844 -1.618", "O 1.508 0.980 -1.737", "H -2.450 -1.296 2.395", "H 0.983 0.919 0.144", "H -1.167 -2.429 -0.632", "H -1.657 2.467 1.362", "H 0.851 -0.506 3.944", "H -1.566 0.583 -2.446", "H -3.183 2.180 1.119", "H -0.938 -0.790 2.585", "H 1.084 -1.693 2.981", "H 0.727 0.351 1.590", "H -0.145 0.901 -1.782", "H 1.822 1.892 -1.845", "H 0.123 -1.549 -0.870"], "saddle 4": ["O 0.194 -1.782 -1.314", "Ti -0.464 -0.830 0.170", "O -1.619 0.475 -0.769", "O -1.090 -0.028 2.057", "O 0.777 0.334 0.214", "Si 1.269 2.060 0.259", "F 1.695 3.681 0.242", "F 2.647 1.646 1.131", "F 2.120 1.764 -1.229", "F 0.370 2.242 1.718", "O 0.241 -2.358 1.429", "O 1.887 -0.445 -2.531", "O -2.304 -1.972 0.292", "O -0.203 2.425 -0.706", "H -0.234 -2.554 -1.716", "H -1.061 1.464 -0.771", "H -0.708 0.875 2.154", "H 1.017 -2.866 1.138", "H 2.752 -0.893 -2.537", "H -2.369 -2.693 0.940", "H 0.354 -2.174 2.377", "H 1.171 -1.080 -2.044", "H 1.987 0.409 -2.002", "H -2.567 0.586 -0.598", "H -3.179 -1.551 0.256", "H -0.647 3.245 -0.444", "H -2.033 0.020 2.283"], "intermediate 3": ["O 1.040 -1.045 -1.621", "Ti 0.143 -0.436 0.135", "O -1.035 0.808 -0.897", "O -0.940 -0.158 1.840", "O 1.262 0.802 0.257", "Si 2.124 2.259 -0.619", "F 1.844 3.188 0.761", "F 3.563 1.666 0.025", "F 2.302 1.196 -1.967", "F 2.907 3.505 -1.421", "O 1.173 -1.943 1.113", "O -2.986 -1.808 1.724", "O -1.258 -2.008 -0.375", "O 0.534 2.689 -1.274", "H 0.536 -1.456 -2.343", "H -1.634 0.527 -1.607", "H -1.779 -0.695 1.956", "H 1.847 -1.727 1.779", "H -3.885 -1.452 1.628", "H -2.029 -2.104 0.236", "H 0.727 -2.761 1.395", "H 1.578 -0.297 -1.988", "H -3.057 -2.523 2.377", "H -0.471 1.666 -1.161", "H -1.588 -2.116 -1.282", "H 0.171 3.481 -0.850", "H -1.090 0.741 2.180"], "saddle 5": ["O 1.155 -1.061 -0.586", "Ti -0.362 0.006 0.353", "O -1.093 0.448 -1.504", "O -2.091 0.732 1.234", "O 0.530 1.382 0.362", "Si 1.824 2.597 -1.181", "F 1.129 3.937 -0.460", "F 2.909 2.491 0.075", "F 2.306 1.041 -1.667", "F 2.795 3.410 -2.231", "O 0.178 -0.851 2.130", "O -0.573 -3.371 2.148", "O -1.580 -1.869 0.062", "O 0.431 2.383 -2.176", "H 0.927 -1.819 -1.150", "H -0.524 1.191 -1.918", "H -2.933 0.253 1.141", "H -0.010 -1.825 2.281", "H -1.121 -3.706 2.877", "H -1.674 -2.249 -0.826", "H 1.017 -0.619 2.560", "H 1.724 -0.446 -1.108", "H 0.106 -4.050 1.999", "H -1.276 -0.237 -2.167", "H -1.355 -2.610 0.670", "H -0.149 3.159 -2.163", "H -2.290 1.684 1.242"], "intermediate 4": ["O -1.821 -2.245 -0.754", "Ti -0.677 -1.490 0.111", "O -0.136 -3.216 1.153", "O 0.893 -1.663 -1.231", "O -0.916 0.435 -0.496", "Si -0.840 2.147 0.094", "F -0.674 3.755 0.497", "F 0.570 1.761 0.950", "F -1.791 1.770 1.444", "F -2.172 2.478 -0.864", "O 1.178 -0.745 1.459", "O 2.184 0.644 -1.637", "O -1.774 -0.884 1.815", "O 0.261 2.454 -1.419", "H -1.496 0.413 -1.276", "H -0.419 -4.097 0.858", "H 1.426 -0.832 -1.399", "H 1.078 -0.960 2.399", "H 2.865 0.777 -0.955", "H -1.907 0.094 1.847", "H 1.121 0.234 1.408", "H 1.026 1.810 -1.530", "H 2.660 0.674 -2.483", "H 0.687 -3.316 1.659", "H -2.648 -1.291 1.935", "H 0.621 3.355 -1.491", "H 0.698 -2.059 -2.096"], "intermediate 5": ["O 1.944 1.266 -0.388", "Ti 0.368 1.426 0.944", "O -1.477 1.282 1.867", "O -0.501 2.799 -0.385", "O -0.759 -0.075 -0.671", "Si -2.209 -0.825 -1.013", "F -2.724 -2.083 -0.113", "F -1.482 -1.881 -2.102", "F -3.202 -0.281 -2.186", "F -3.000 0.236 0.082", "O 0.912 -0.340 1.805", "O 1.201 -2.612 0.501", "O 1.035 2.479 1.971", "O 1.634 -0.984 -1.648", "H 2.835 1.476 -0.065", "H -2.205 0.925 1.295", "H -0.073 3.658 -0.538", "H 1.833 -3.222 0.915", "H 0.376 -3.118 0.410", "H -1.820 2.045 2.361", "H 1.002 -1.215 1.315", "H 1.997 0.429 -0.940", "H 1.533 -0.347 2.551", "H -0.010 -0.454 -1.188", "H -0.798 2.465 -1.249", "H 1.658 -1.741 -1.019", "H 1.934 -1.305 -2.511"], "saddle 6": ["O 2.375 0.222 -0.032", "Ti 0.502 -0.191 -1.034", "O 0.943 0.852 -2.419", "O 0.518 -1.605 0.548", "O -0.260 1.166 0.174", "Si -0.004 2.778 0.569", "F -0.266 3.947 -0.537", "F -1.590 2.934 1.111", "F 1.621 2.706 0.053", "F 0.532 3.177 2.059", "O 1.740 -1.723 -1.870", "O -2.393 0.303 0.931", "O -1.043 -0.905 -1.574", "O -1.907 -2.253 1.502", "H 3.174 -0.072 -0.499", "H 1.133 -1.452 1.283", "H -0.349 -1.905 0.932", "H -1.327 0.743 0.569", "H 1.793 -1.756 -2.840", "H 1.770 1.318 -2.624", "H -2.415 -2.907 0.995", "H 2.443 1.196 0.077", "H -2.289 -0.651 1.210", "H -1.620 -1.563 -1.153", "H 1.575 -2.631 -1.566", "H -1.966 -2.536 2.430", "H -2.692 0.807 1.706"], "saddle 7": ["O 0.252 -1.318 2.656", "Ti 1.046 0.214 1.457", "O 2.322 0.566 2.385", "O -0.369 1.494 2.297", "O -0.960 -0.439 0.221", "Si -2.315 0.222 -0.576", "F -2.970 1.142 -1.775", "F -3.612 -0.201 0.317", "F -2.355 -1.104 -1.599", "F -2.009 1.664 0.270", "O 1.870 -1.216 0.240", "O 0.988 -1.536 -2.228", "O 1.262 1.597 -0.037", "O -0.180 0.946 -2.062", "H 0.430 -1.327 3.611", "H -0.281 1.472 -2.870", "H -0.062 2.323 2.698", "H 1.553 -1.368 -0.703", "H 0.739 1.436 -0.894", "H 2.147 1.921 -0.267", "H 2.826 -1.381 0.269", "H -0.681 -1.565 2.533", "H 1.678 -1.744 -2.880", "H -0.787 -1.344 -0.081", "H 0.336 -2.253 -2.308", "H 0.219 0.085 -2.327", "H -1.086 1.715 1.652"], "saddle 8": ["O 0.001 -1.451 -1.529", "Ti -0.013 -0.323 0.186", "O -1.112 1.132 -0.721", "O -0.201 0.366 1.952", "O 1.357 0.655 -0.104", "Si 2.145 2.253 0.037", "F 2.683 3.760 0.503", "F 3.325 1.523 0.957", "F 2.965 2.154 -1.390", "F 1.132 2.295 1.975", "O 0.832 -2.060 0.995", "O -2.175 -2.934 -1.585", "O -1.971 -1.203 0.507", "O 0.675 2.914 -0.567", "H -0.759 -2.071 -1.728", "H -0.553 1.990 -0.704", "H 0.475 1.422 2.074", "H 1.362 -2.637 0.419", "H -2.846 -2.804 -2.275", "H -2.248 -1.905 -0.131", "H 1.300 -1.992 1.845", "H 0.318 -1.059 -2.360", "H -2.096 -3.895 -1.471", "H -2.021 1.313 -0.431", "H -2.185 -1.523 1.398", "H 0.551 3.861 -0.417", "H -0.940 0.221 2.564"], "saddle 9": ["O 0.746 -2.007 -1.567", "Ti 0.313 -0.768 0.061", "O -0.911 0.371 -1.063", "O -0.130 0.027 1.734", "O 1.538 0.393 -0.205", "Si 2.040 2.108 -0.171", "F 2.292 3.720 0.173", "F 3.231 1.674 0.907", "F 2.987 2.016 -1.518", "F 0.861 2.150 1.690", "O 1.258 -2.319 1.089", "O -3.438 -0.247 -0.394", "O -1.463 -1.981 0.234", "O 0.539 2.457 -0.932", "H 0.125 -2.706 -1.835", "H -0.524 1.312 -1.085", "H 0.349 1.193 1.813", "H 1.904 -2.889 0.637", "H -4.104 -0.436 -1.075", "H -1.545 -2.557 1.012", "H 1.590 -2.156 1.989", "H 1.129 -1.628 -2.377", "H -3.906 0.239 0.303", "H -1.889 0.364 -0.899", "H -2.332 -1.523 0.107", "H 0.256 3.381 -0.886", "H -0.917 -0.190 2.258"], "saddle 10": ["O 0.192 2.321 0.349", "Ti 0.679 0.361 -0.156", "O 2.635 1.135 -0.195", "O 0.152 0.236 -1.715", "O -0.639 -0.276 0.940", "Si -2.078 -0.759 1.502", "F -2.257 0.462 2.617", "F -3.466 -0.368 0.755", "F -2.181 -1.913 2.637", "F 0.124 -3.472 0.439", "O 2.334 3.792 -0.288", "O -1.982 -2.225 0.239", "O 1.761 -1.388 0.158", "O -1.795 -1.498 -2.063", "H -0.171 2.474 1.238", "H 2.742 2.118 -0.297", "H -0.758 -3.003 0.366", "H 2.771 4.368 0.361", "H 2.360 4.274 -1.130", "H -1.934 -1.865 -0.925", "H 3.311 0.702 -0.742", "H 0.854 3.039 0.163", "H -2.724 -2.851 0.311", "H 1.229 -2.216 0.252", "H 2.523 -1.594 -0.410", "H -1.074 -0.795 -2.038", "H -2.608 -1.059 -2.368"]}, "run_times": ["search by a learned potential (OrbMol-v2) plus a model of solvation (27 atoms): 820 s on 32 vCPUs (Intel Xeon).", "convergence of saddles, with the descents to their ends, by B3LYP-D4 in C-PCM water, in PySCF, 19 runs (27 atoms): 468 to 1,854 s each on 16 vCPUs (AMD EPYC, Intel Xeon).", "relaxation of the lowest candidates by B3LYP-D4 in C-PCM water, in PySCF, 14 runs (27 atoms): 61 to 1,466 s each on 16 vCPUs (AMD EPYC, Intel Xeon).", "search by a learned potential (OrbMol-v2) plus a model of solvation, 5 runs (12 to 27 atoms): 101 to 3,337 s each on 16 vCPUs (AMD EPYC, Intel Xeon).", "vibrations by B3LYP-D4 in C-PCM water, in PySCF, 21 runs (27 atoms): 564 to 1,619 s each on 32 vCPUs (AMD EPYC, Intel Xeon).", "def2-TZVPD single points in PySCF, in four functionals in SMD water, and in ωB97M-V also in C-PCM and a vacuum, 26 runs (27 atoms): 767 to 1,455 s each on 8 vCPUs (AMD EPYC, Intel Xeon).", "relaxation of the lowest candidates by B3LYP-D4 in C-PCM water, in PySCF (12 atoms): 579 s on 8 vCPUs (AMD EPYC).", "vibrations by B3LYP-D4 in C-PCM water, in PySCF (12 atoms): 133 s on 16 vCPUs (AMD EPYC).", "relaxation of the lowest candidates by B3LYP-D4 in C-PCM water, in PySCF, 8 runs (2 to 15 atoms): 12 to 165 s each on 4 vCPUs (AMD EPYC, Intel Xeon).", "vibrations by B3LYP-D4 in C-PCM water, in PySCF, 4 runs (2 to 15 atoms): 7 to 311 s each on 4 vCPUs (AMD EPYC).", "search by a learned potential (OrbMol-v2) plus a model of solvation, 3 runs (2 to 9 atoms): 11 to 205 s each on 4 vCPUs (AMD EPYC, Intel Xeon).", "def2-TZVPD single points in PySCF, in four functionals in SMD water, and in ωB97M-V also in C-PCM and a vacuum, 5 runs (2 to 15 atoms): 11 to 299 s each on 4 vCPUs (AMD EPYC, Intel Xeon)."]}